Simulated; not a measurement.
{"formula": "MgSiO3", "space_group": "C2/c", "property": "point defect", "of": {"defect": "interstitial Si"}, "method": {"name": "HSE06 supercell at one k-point, with the atoms held where r²SCAN left them after a search in PBEsol, and corrected for its size", "program": "VASP 6.6.1, with our DFT code for the band gap and the permittivities, and pydefect 0.10.1 for the correction", "known_error": "This sort of defect wasn't checked systematically, but donors' levels deeper than 0.1 eV were 0.3 eV from measured ones on average, and anion vacancies' 0.5 eV."}, "notes": ["Charges from +4 to −2 were calculated, in a supercell of 80 atoms whose images lie 9.6 Å apart. There, at one mean-value k-point, away from Γ, VASP relaxed 26 defect structures with PBEsol, and then, with r²SCAN, the best at each charge that the defect held. A relaxation stops, often at its first step in the second functional, once it is predicted to gain under 4 meV more in the first or 8 meV in the second, and that gain is counted. One that runs out of steps may have up to 50 meV left. The size correction (after Kumagai and Oba) uses a static permittivity of 6.1 to 8.3 by axis.", "Each charge's spin was chosen at a k-point that splits degenerate levels, and in PBEsol unless another came close there, so a higher one may be the true one. Only its likeliest places were calculated, so a lower one may have been missed. Only the nearest neighbours are listed, so longer bonds may be left out.", "The remaining notes are on the crystal's structure and ground state.", "A real form can lie above another if it is made at high pressure or temperature. DFT can also misrank two forms, as r²SCAN puts rutile above anatase, and hcp Co above bcc.", "The gap in r²SCAN is typically 20 to 30% too narrow, by our tests."], "caution": "Some of these results are doubtful; see the notes after them.", "values": {"host_band_gap_eV": 6.64, "stable_charges": [4, 3, 2, 0, -1, -2], "transition_levels": [{"charges": "+4/+3", "above_valence_band_eV": 2.4, "below_conduction_band_eV": 4.24}, {"charges": "+3/+2", "above_valence_band_eV": 3.33, "below_conduction_band_eV": 3.31}, {"charges": "+2/0", "above_valence_band_eV": 4.31, "below_conduction_band_eV": 2.33}, {"charges": "0/-1", "above_valence_band_eV": 5.1, "below_conduction_band_eV": 1.53}, {"charges": "-1/-2", "above_valence_band_eV": 5.93, "below_conduction_band_eV": 0.7}]}, "structure": {"cell": {"a": 9.39, "b": 8.818, "c": 4.993, "beta": 102.45}, "sites": [["Mg", "4e", 0, 0.0958, 0.25], ["Mg", "4e", 0, 0.7286, 0.25], ["Si", "8f", 0.2017, 0.4095, 0.2853], ["O", "8f", 0.1211, 0.2656, 0.1322], ["O", "8f", 0.1218, 0.0916, 0.6408], ["O", "8f", 0.1469, 0.4419, 0.5785]], "relaxed_in": "r²SCAN", "starting_structure": "a calculated one from the Materials Project"}, "ground_state": {"method": "r²SCAN", "program": "our DFT code", "energy_above_hull_meV_per_atom": 9, "magnetic_order": "none"}, "notes_on_the_results": {"notes": ["VASP then ran HSE06 on seven of the defect's structures and on the perfect cell, with the atoms held. Those are the states that were stable in r²SCAN or might become so, and the hybrid hasn't tested any other charge. The valence-band top is the perfect cell's highest level, moved by r²SCAN's step from its k-point to the true top, and the gap of 6.6 eV is HSE06's by our DFT code.", "As the Fermi level rises through the gap, the defect's charge goes from +4 to +3, then +2, then 0, then −1, then −2. (+4/+3) lies 2.40 eV above the valence-band top and 4.24 eV below the conduction-band bottom. (+3/+2) lies 3.33 eV above the valence-band top and 3.31 eV below the conduction-band bottom. (+2/0) lies 4.31 eV above the valence-band top and 2.33 eV below the conduction-band bottom. It takes more than one electron at once (negative U), and there the charge +1 lies 0.45 eV higher. (0/−1) lies 5.10 eV above the valence-band top and 1.53 eV below the conduction-band bottom. (−1/−2) lies 5.93 eV above the valence-band top and 0.70 eV below the conduction-band bottom.", "Counting from the valence-band top, the study from r²SCAN's energies, in the same gap, has (+4/+3) at 2.32 eV; (+3/+2) at 3.51 eV; (+2/0) at 4.31 eV; (0/−1) at 5.05 eV; (−1/−2) at 6.01 eV.", "At a charge of +2, it has 3 O at 1.67 to 1.94 Å, and one Si atom has moved 1.4 Å away from it. At a charge of +3, with one unpaired electron and 42% of the atoms' spin on one Si, it has 4 O at 1.68 to 1.81 Å, and one Mg atom has moved 1.3 Å away from it. At a charge of 0, it has 2 O at 1.62 to 1.88 Å, and one O atom has moved 1.6 Å off its site. At a charge of +4, it has 4 O at 1.61 to 1.66 Å, and one Mg atom has moved 1.4 Å away from it. At a charge of −1, with one unpaired electron and 55% of the atoms' spin on one Si, it has 1 O at 1.66 Å, and one O atom has moved 2.1 Å off its site.", "HSE06 often makes so wide a gap too narrow, by a few tenths of an eV or, in the widest, by over 2 eV, so levels may lie further from one edge or both than is given, and one just inside the true gap may be missed.", "The remaining notes are on the crystal's structure and ground state.", "The crystal lies 9 meV per atom above another structure of this formula, a measured one (COD 1548551) in space group P2_1/c."]}, "run_times": {"this_property": ["Our DFT code, r²SCAN single point (20 atoms, 48 k-points): 9 s on 4 vCPUs (AMD EPYC).", "Our DFT code, HSE06 single point with band energies (20 atoms, 36 k-points, bands at 1 k-point): 38 s on 16 vCPUs (AMD EPYC).", "Our DFT code, r²SCAN single point with band energies (20 atoms, 90 k-points, bands at 4 k-points): 12 s on 4 vCPUs (AMD EPYC).", "Our DFT code, r²SCAN DFPT Γ-point phonons, permittivity and Born charges with their ground state (20 atoms, 48 k-points, further k-points of its own for the field's response): 43 s on 16 vCPUs (AMD EPYC).", "pydefect, finite-size charge corrections, 33 runs: 2 to 4 s each on 4 vCPUs (AMD EPYC), summing to 1.7 min.", "Its runs, timed or not, include those on the perfect crystal, and the semilocal search for the defect's structures."]}}